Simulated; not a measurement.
{"formula": "BSeF", "space_group": "R3m", "property": "lattice thermal conductivity", "of": {"temperature_K": 300}, "method": {"name": "the phonons' Boltzmann equation with three-phonon, four-phonon and isotope scattering, and wave-like tunnelling between branches, on forces from r²SCAN+rVV10", "program": "The DFT code, and phono3py 4.13, with our own scripts for the force constants, the four-phonon rates and the isotopes' scattering", "known_error": "In our test of r²SCAN+rVV10 near 300 K on 14 crystals of layers or chains, and none of molecules, it was typically a factor of 1.4 from the measured value, and mostly too high. Our first tests had four-phonon rates from the quartic constants alone. With this record's method, on r²SCAN's or r²SCAN+rVV10's forces from the DFT code, 68 crystals' conductivities near 300 K lay a median of 12% above their measured values, and missed them by a factor of 1.3 on average. Most of those have no molecular ion."}, "notes": ["The conductivity is a mean over directions, for the perfect lattice as it is at 0 K, whether or not that survives to this temperature.", "The force constants were fitted to the forces in 128 randomly displaced supercells, with Born charges found by perturbation theory with r²SCAN.", "Across weak bonds the value is the least sure: in three layered crystals, other random supercells moved it by 11 to 24%, and the ratio of the best direction to the worst by up to 37%.", "The strongest bonds set the cubic forces' share, which says little of a loosely held atom.", "The carriers' medians are weighted by the heat that each mode carries, and that of the free path needn't be the product of the other two. These medians follow whichever modes still carry the heat, so more scattering can raise them.", "The carriers' speed along a direction is only its part that way, and the figures that name no direction are of the mean.", "Branches are counted from the lowest at each wavevector.", "The phonons' mesh has 5,415 wavevectors, and a listed mode's share of the heat is that of all its equivalent wavevectors together. The modes nearest Γ also stand for the longer waves that the mesh misses, so their shares, and those of the lowest frequencies, depend on the mesh. The four-phonon rates are sampled at random, so the lifetime and share of a mode that is scattered mostly that way can be far off.", "The grains' walls are taken to scatter every phonon. The values by axis within one grain include tunnelling.", "The crystal is taken as perfectly ordered, and any mixing of its elements on one kind of site, as in a solid solution, would usually lower the conductivity, and greatly if their masses differ widely.", "Wavevectors q are in the reciprocal axes of the conventional cell.", "The remaining notes are on the crystal's structure and ground state.", "The gap in r²SCAN+rVV10 is typically 20 to 30% too narrow, by our tests."], "caution": "Some of these results are doubtful; see the notes after them.", "structure": {"cell": {"a": 3.276, "c": 15.352}, "sites": [["B", "3a", 0, 0, 0], ["Se", "3a", 0, 0, 0.3932], ["F", "3a", 0, 0, 0.9127]], "relaxed_in": "r²SCAN+rVV10", "starting_structure": "a calculated one from the Alexandria database"}, "values": {"conductivity_W_per_m_K": 17, "conductivity_by_axis_W_per_m_K": {"a": 24, "b": 24, "c": 3.4}, "isotopically_pure_conductivity_W_per_m_K": 17, "conductivity_in_100_nm_grains_W_per_m_K": 9.3, "conductivity_by_axis_within_one_100_nm_grain_W_per_m_K": {"a": 13, "b": 13, "c": 1.7}, "frequency_below_which_heat_is_carried_in_100_nm_grains_cm-1": {"50%": 98, "90%": 182}, "percent_of_heat_by_the_lowest_three_branches_in_100_nm_grains": 90, "lattice_thermal_diffusivity_mm2_per_s": 8.7, "isochoric_heat_capacity_MJ_per_m3_K": 1.94, "heat_carriers": {"median_free_path_nm": null, "median_speed_km_per_s": 3.7, "median_lifetime_ps": null, "percent_of_heat_capacity_that_carries_half_the_heat": null}, "heat_carriers_along_the_best_direction": {"median_speed_km_per_s": 3.1, "median_lifetime_ps": null, "percent_of_heat_capacity_that_carries_half_the_heat": null}, "heat_carriers_along_the_worst_direction": {"median_speed_km_per_s": 2.1, "median_lifetime_ps": null, "percent_of_heat_capacity_that_carries_half_the_heat": null}, "frequency_below_which_heat_is_carried_cm-1": {"50%": 69, "90%": 153}, "percent_of_heat_by_frequency_cm-1": {"0 to 50": 41, "50 to 75": 17, "75 to 100": 12, "100 to 125": 10, "125 to 150": 9, "150 to 175": 4, "175 to 200": 1, "200 to 225": 1, "over 225": 5}, "percent_of_heat_by_branch": {"1": 12, "2": 42, "3": 41, "4": 2, "5": 2, "6": 1, "7 to 9": 1}, "modes_that_carry_the_most_heat": [{"branch": 3, "at": "q = (1/19, 0, 0)", "equivalent_wavevectors": 6, "frequency_cm-1": 41, "speed_km_per_s": 6.4, "lifetime_ps": null, "percent_of_heat": null}, {"branch": 3, "at": "q = (1/19, 0, 1/5)", "equivalent_wavevectors": 6, "frequency_cm-1": 41, "speed_km_per_s": 6.3, "lifetime_ps": null, "percent_of_heat": null}, {"branch": 2, "at": "q = (1/19, 0, 0)", "equivalent_wavevectors": 6, "frequency_cm-1": 25, "speed_km_per_s": 4.0, "lifetime_ps": null, "percent_of_heat": null}, {"branch": 2, "at": "q = (0, 1/19, 1/5)", "equivalent_wavevectors": 6, "frequency_cm-1": 25, "speed_km_per_s": 3.8, "lifetime_ps": null, "percent_of_heat": null}, {"branch": 3, "at": "q = (0, 1/19, 1/5)", "equivalent_wavevectors": 6, "frequency_cm-1": 42, "speed_km_per_s": 6.3, "lifetime_ps": null, "percent_of_heat": null}, {"branch": 3, "at": "q = (1/19, 0, 2/5)", "equivalent_wavevectors": 6, "frequency_cm-1": 42, "speed_km_per_s": 5.8, "lifetime_ps": null, "percent_of_heat": null}, {"branch": 3, "at": "q = (1/19, 1/19, 1/5)", "equivalent_wavevectors": 12, "frequency_cm-1": 69, "speed_km_per_s": 5.7, "lifetime_ps": null, "percent_of_heat": null}, {"branch": 2, "at": "q = (1/19, 0, 1/5)", "equivalent_wavevectors": 6, "frequency_cm-1": 27, "speed_km_per_s": 3.9, "lifetime_ps": null, "percent_of_heat": null}], "heat_capacity_weighted_anharmonic_linewidth_percent_of_frequency": 1.1, "cubic_forces_at_classical_thermal_displacements_percent_of_harmonic": 15, "four_phonon_percent_of_heat_carrying_phonons_scattering": 25, "tunnelling_percent_of_conductivity": 0}, "ground_state": {"method": "r²SCAN+rVV10", "program": "dft", "energy_above_hull_meV_per_atom": 30, "magnetic_order": "none"}, "notes_on_the_results": {"notes": ["The isotopes' scattering is by Tamura's formula, with each atom's density of modes from our own sum over 111,111 wavevectors, in place of phono3py's widths.", "The four-phonon rates are our own sum of the golden rule. Beside the quartic constants, their amplitude has the cubic ones in second order, which cancel much of the quartic term where stiff bonds swing.", "Resonances, which the three-phonon rates already count, are subtracted from the four-phonon ones, and a rate that then falls below zero is set to zero. Setting those rates to zero raises the mean linewidth by at least 21%.", "In a piezoelectric crystal single modes' lifetimes are sensitive to the dynamical quadrupoles, which are left out. So the listed modes have no lifetimes or shares of the heat, and only the speed is given for the carriers.", "The conductivity would be 50% higher without four-phonon scattering, and 9% lower in the relaxation-time approximation. The rise without four-phonon scattering is more than those collisions' share suggests, partly since it rests on modes with little other scattering, which are sampled coarsely.", "Our own correction for the longest sound waves, which phono3py's mesh samples poorly, gives 10% of the conductivity.", "By the fitted force constants, the lowest optical mode at Γ is 212 cm⁻¹, moving the atoms mostly perpendicular to c, with 80% of its kinetic energy on F and 20% on Se; and the lowest mode of the waves that double the cell, at q = (0, 0, 3/2), is 28 cm⁻¹, moving the atoms mostly perpendicular to c, with 74% of its kinetic energy on Se, 16% on F and 10% on B. Under 40 cm⁻¹ the fit can be off by tens of cm⁻¹, and can hide a weak instability. A mode can be low because its atoms are heavy, so these shares needn't show which atom is held most loosely.", "A separate calculation of its harmonic spectrum, by frozen waves, found no imaginary mode at its own wavevectors."]}, "run_times": {"this_property": ["Drawing of randomly displaced supercells: 1 s on 4 vCPUs (AMD EPYC).", "r²SCAN+rVV10 single point, 130 runs: from 7 s (18 atoms, 2×2×2 k-mesh) to 18 s (30 atoms, 12 k-points) on 4 vCPUs (AMD EPYC), summing to 23 min.", "r²SCAN+rVV10 single point, 2 runs (30 atoms, 18 k-points): 8 to 12 s each on 16 vCPUs (AMD EPYC).", "r²SCAN DFPT permittivity and Born charges with their ground state (3 atoms, 196 k-points, further k-points of its own for the field's response): 15 s on 4 vCPUs (AMD EPYC).", "phono3py and our own script, phonon Boltzmann transport with three-phonon scattering and randomly sampled four-phonon processes, after a fit of force constants to given forces (3 atoms, 5,415 three-phonon q-points): 11 min on 16 vCPUs (AMD EPYC).", "Together these used 4.5 vCPU-hours."]}}